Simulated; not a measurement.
{"formula": "C18H16F4N2", "space_group": "P-1", "property": "relaxed structure and formation energy", "method": {"name": "r²SCAN+rVV10", "program": "dft", "known_error": "On molecular and organic crystals with hydrogen in our tests, none with a Hubbard U, it put 14 formation energies 0.1 eV per atom below their measured enthalpies, and made volumes 5% too small, on average. Its competing phases and elements may have used any of our builds. Put on one zero, their energies agreed within 0.13 meV per atom in nine of ten, but about one magnetic run in fifty ended in another state."}, "notes": ["The hull is built from a list of measured and predicted phases of these elements, in the same method. Most of those were relaxed by a learned potential and then loosely by DFT, which in a few left the potential's cell as it was.", "The formation energy leaves out zero-point energy, which matters with so much hydrogen.", "The cohesive energy is relative to free atoms, and not to free molecules.", "An organic compound can lie far above the hull and still keep, since its bonds change only over high barriers.", "The groups are judged by their atoms' distances, and leave out bonds to metals.", "A label such as C1 counts that element's sites, in the structure's order.", "The formation energy is relative to graphite, H₂ molecules, N₂ molecules and F₂ molecules.", "Our list of phases has no other structure of this formula, so none was compared.", "In a crystal of molecules, the gap in r²SCAN+rVV10 was typically 35 to 45% narrower than by G₀W₀ in our tests."], "values": {"formation_energy_eV_per_atom": -0.218, "energy_above_hull_meV_per_atom": 304, "cohesive_energy_eV_per_atom": 4.95, "band_gap_eV": 3.32, "gap_is_direct": true, "least_direct_gap_eV": 3.32, "density_g_per_cm3": 1.48, "volume_Å3_per_atom": 9.42, "magnetic_order": "none", "covalent_groups_of_non_metals_per_formula_unit": {"C18H16F4N2": 1}, "dimensions_of_bonding": 0, "is_polar": false, "nearest_neighbours_Å": {"C–H": 1.08, "C–N": 1.27, "C–F": 1.34, "C–C": 1.38}, "neighbours": {"C1 and C3": "2 H at 1.09 to 1.10 Å (107° apart) and 2 C at 1.52 to 1.53 Å (C–C–C 113°)", "C2 and C4": "2 H at 1.09 to 1.10 Å (107 to 108° apart), 1 N at 1.45 Å and 1 C at 1.53 Å (N–C–C 111°)", "C5 and C12": "1 H at 1.09 to 1.10 Å, 1 N at 1.27 Å and 1 C at 1.46 Å (N–C–C 125°)", "C6, C7, C8, C14, C15 and C18": "1 H at 1.08 to 1.09 Å and 2 C at 1.38 to 1.39 Å (C–C–C 118 to 121°)", "C9, C10, C11 and C16": "1 F at 1.34 to 1.35 Å and 2 C at 1.38 to 1.40 Å", "C13 and C17": "3 C at 1.40 to 1.46 Å", "H1, H2, H3, H4, H5, H6, H7, H8, H9, H10, H11, H12, H13, H14, H15 and H16": "1 C at 1.08 to 1.10 Å", "N1 and N2": "2 C (1 at 1.27 and 1 at 1.45 Å) (116° apart)", "F1, F2, F3 and F4": "1 C at 1.34 to 1.35 Å"}, "lowest_mixture_of_other_formulas": [{"formula": "C", "share_of_atoms": 0.412}, {"formula": "NH4HF2", "space_group": "Pmna", "share_of_atoms": 0.4, "formation_energy_eV_per_atom": -1.183, "structure_is_from": "the Materials Project"}, {"formula": "CH4", "space_group": "I-43m", "share_of_atoms": 0.188, "formation_energy_eV_per_atom": -0.258, "structure_is_from": "the Materials Project"}], "energy_above_that_mixture_meV_per_atom": 304}, "structure": {"cell": {"a": 6.184, "b": 8.67, "c": 14.635, "alpha": 105.69, "beta": 93.15, "gamma": 91.42}, "sites": [["C", "2i", 0.0147, 0.0129, 0.4513], ["C", "2i", 0.0257, 0.8561, 0.3734], ["C", "2i", 0.0286, 0.5562, 0.0491], ["C", "2i", 0.1554, 0.4322, 0.8844], ["C", "2i", 0.1856, 0.3666, 0.6239], ["C", "2i", 0.2576, 0.9877, 0.0994], ["C", "2i", 0.2626, 0.4171, 0.2942], ["C", "2i", 0.2762, 0.298, 0.3415], ["C", "2i", 0.3379, 0.8913, 0.8196], ["C", "2i", 0.3495, 0.1242, 0.0841], ["C", "2i", 0.3719, 0.6007, 0.5937], ["C", "2i", 0.3725, 0.6578, 0.894], ["C", "2i", 0.3757, 0.4756, 0.6373], ["C", "2i", 0.3745, 0.9113, 0.157], ["C", "2i", 0.4219, 0.0288, 0.8019], ["C", "2i", 0.4348, 0.5268, 0.3062], ["C", "2i", 0.4468, 0.808, 0.8767], ["C", "2i", 0.4604, 0.2877, 0.3979], ["H", "2i", 0.0405, 0.4091, 0.5938], ["H", "2i", 0.0676, 0.676, 0.0425], ["H", "2i", 0.065, 0.8841, 0.3073], ["H", "2i", 0.1179, 0.9178, 0.5677], ["H", "2i", 0.1117, 0.3407, 0.8177], ["H", "2i", 0.1572, 0.7851, 0.3926], ["H", "2i", 0.0985, 0.9437, 0.0667], ["H", "2i", 0.122, 0.4225, 0.2473], ["H", "2i", 0.1732, 0.5158, 0.0812], ["H", "2i", 0.1647, 0.0837, 0.4539], ["H", "2i", 0.1424, 0.2117, 0.3331], ["H", "2i", 0.3026, 0.3937, 0.9166], ["H", "2i", 0.3069, 0.8038, 0.1702], ["H", "2i", 0.3325, 0.0866, 0.7553], ["H", "2i", 0.489, 0.609, 0.9371], ["H", "2i", 0.4765, 0.1955, 0.4348], ["N", "2i", 0.1815, 0.2328, 0.6444], ["N", "2i", 0.1933, 0.5825, 0.8613], ["F", "2i", 0.1423, 0.834, 0.7785], ["F", "2i", 0.1933, 0.6117, 0.5392], ["F", "2i", 0.2356, 0.1973, 0.0277], ["F", "2i", 0.422, 0.6386, 0.2582]], "relaxed_in": "r²SCAN+rVV10", "before_relaxation": {"source": "a measured one from the Crystallography Open Database", "space_group": "P-1", "cell": {"a": 6.467, "b": 8.93, "c": 14.494, "alpha": 104.96, "beta": 94.47, "gamma": 93.68}, "sites": [["C", "2i", 0.0163, 0.0095, 0.4504], ["C", "2i", 0.0223, 0.8548, 0.3759], ["C", "2i", 0.0243, 0.5557, 0.0496], ["C", "2i", 0.1558, 0.439, 0.8883], ["C", "2i", 0.1858, 0.3667, 0.6238], ["C", "2i", 0.2661, 0.9898, 0.1022], ["C", "2i", 0.2691, 0.4231, 0.2955], ["C", "2i", 0.2816, 0.3033, 0.3394], ["C", "2i", 0.337, 0.8898, 0.8219], ["C", "2i", 0.353, 0.1246, 0.0874], ["C", "2i", 0.3727, 0.6008, 0.5973], ["C", "2i", 0.3732, 0.6589, 0.8941], ["C", "2i", 0.3742, 0.4752, 0.6378], ["C", "2i", 0.384, 0.9147, 0.1571], ["C", "2i", 0.416, 0.0254, 0.8043], ["C", "2i", 0.439, 0.5304, 0.3082], ["C", "2i", 0.4472, 0.8074, 0.8763], ["C", "2i", 0.4622, 0.29, 0.3935], ["H", "2i", 0.0593, 0.3975, 0.5995], ["H", "2i", 0.0605, 0.6615, 0.0429], ["H", "2i", 0.0627, 0.8743, 0.3153], ["H", "2i", 0.0978, 0.9343, 0.5706], ["H", "2i", 0.1225, 0.3546, 0.8284], ["H", "2i", 0.1286, 0.7943, 0.3989], ["H", "2i", 0.1288, 0.9491, 0.0755], ["H", "2i", 0.1461, 0.4314, 0.2575], ["H", "2i", 0.1474, 0.5238, 0.0824], ["H", "2i", 0.1488, 0.0737, 0.4541], ["H", "2i", 0.1652, 0.2293, 0.3323], ["H", "2i", 0.2825, 0.4154, 0.9229], ["H", "2i", 0.3272, 0.821, 0.1684], ["H", "2i", 0.3351, 0.0768, 0.7664], ["H", "2i", 0.4662, 0.6137, 0.931], ["H", "2i", 0.4716, 0.2076, 0.4236], ["N", "2i", 0.1808, 0.2356, 0.642], ["N", "2i", 0.1964, 0.5867, 0.8645], ["F", "2i", 0.1421, 0.833, 0.7831], ["F", "2i", 0.1953, 0.6157, 0.5452], ["F", "2i", 0.236, 0.1978, 0.0336], ["F", "2i", 0.4253, 0.6448, 0.2633]]}}, "measured": ["Measured at 150 K: a = 6.467 Å, b = 8.930 Å, c = 14.494 Å, α = 104.96°, β = 94.47° and γ = 93.68° (Khaledi et al., Acta Crystallographica E, 2011; COD 2232471). The relaxed volume is 6.2% smaller. In the measured cell, the relaxed fractional coordinates put every atom but H within 0.09 Å of its measured place, and every H within 0.25 Å. A measured place of H is often rough, above all where it was found with X-rays, which hardly see H and put it too near the atom that it is bonded to."], "notes_on_the_results": {"notes": ["DFT reaches this structure both by itself and after a learned potential has taken the relaxation's first steps. No distortion of lower symmetry was looked for, except any that an order of spins or orbitals brings, so the crystal may be unstable against one.", "Its volume ends 6% smaller than in the measured structure from which it began. The calculation leaves out thermal and zero-point expansion.", "The strongest bonds, judged by their lengths, form separate C₁₈H₁₆N₂F₄ groups, and the shortest contact between those is H–H at 2.20 Å. Between atoms other than H it is F–F at 3.01 Å.", "No moments survive from a start with parallel spins.", "The band gap is direct, at the zone-boundary point k = (0, 0.5, −0.5). Here k is in the reciprocal axes of the conventional cell."]}, "run_times": {"relaxation_and_ground_state": ["The learned potential PET-MAD, first guess at the structure, which DFT may not use (80 atoms): 72 s on 4 vCPUs (AMD EPYC).", "r²SCAN+rVV10 single point, 2 runs (80 atoms, 18 k-points, spin-polarised): 27 to 48 s each on 16 vCPUs (Intel Xeon).", "r²SCAN+rVV10 relaxation, 5 runs (80 atoms): from 16 s (12 k-points, 2 steps) to 2.4 min (18 k-points, 17 steps) on 16 vCPUs (Intel Xeon), summing to 5.1 min.", "r²SCAN+rVV10 single point with band energies, 2 runs (80 atoms, 18 k-points): 36 s (bands at 80 k-points) and 36 s (bands at 53 k-points) on 16 vCPUs (Intel Xeon).", "Together these used 2.1 vCPU-hours."]}}